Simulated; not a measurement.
{"film": "amorphous silicon oxycarbide with 9% C and no H", "guest": "Mo", "charge": "0", "method": "Plane-wave PAW DFT in our DFT code, at Γ, in fixed periodic cells with one added atom of the guest. Many starts were proposed by a learned potential, and r²SCAN found every structure here, with a cutoff of 330 eV, coarse grids and a held total spin. Energies are single points at those structures, with a free spin and the program's search for lower electronic states, in r²SCAN, r²SCAN+rVV10 and PBEsol at 570 eV, and in HSE06 and DD-PBE0 at 510 eV. (The cutoffs are smooth, and the program's warnings quote their upper ends, 10% higher.) Another method may prefer another site, spin or path than r²SCAN's. DD-PBE0 is PBE0 with 1/ε∞ of exact exchange, here 0.39. A full shell with a wide gap was tested for a magnetic state only in r²SCAN. There is no spin–orbit coupling, and no thermal or zero-point term. A cell's highest filled and lowest empty Kohn–Sham levels are given where they lie at the guest, shifted for its images, which can put them outside the gap.", "cells": "The film is modelled by 5 periodic cells, with no surface, which were chosen from 12 for a low energy and a wide gap. Each was built from chosen groups, with no dangling bond, by Wooten, Winer and Weaire's bond switching on our own rough springs, at a chosen 2.3 g/cm³, so its chemistry is assumed, and a deposited film has more defects. The learned potential PET-MAD-S 1.6 then relaxed each, with or without a brief anneal, and kept whichever of 50 or more local disturbances lowered it, and r²SCAN+rVV10 relaxed it to zero stress. This record uses 3 of them.", "check_against_measurements": "This film and charge haven't been checked. In the method's main check, which it missed, singly charged ions' barriers in SiO₂ and As₂Se₃ were about a quarter too low. Six looser comparisons were from 56% too low to 31% too high, and four disputed or doubtful measurements were missed by factors of 2 to 9.", "known_errors": "Cells' barriers scatter by a median 21% of their mean. A missed chain leaves a barrier too high, and a missed site too low. Searched twice as hard from another seed, 11 barriers under 2.8 eV moved by a mean of 7% (37% at worst). Higher ones are usually too high: 11 moved by a mean of 12% (39% at worst), mostly downwards. The RPA, at r²SCAN's structures, differed from 113 full shells' barriers by a mean of 4%, and VASP's r²SCAN from 14 barriers by 1%. In cells four times as large, 9 barriers at charge +1 moved by a mean of 1.4%, and 3 other saddles weren't found again. Real films have rarer and deeper traps, and other defects, than a few small cells do.", "film_alone": {"atoms_in_a_cell": {"Si": 42, "C": 10, "O": 64}, "density_g_per_cm3": 2.38, "r²SCAN_permittivity_at_Γ_as_a_median_of_three_cells": {"static": 4.67, "optical": 2.57}, "gap_at_Γ_eV": {"r²SCAN": 5.34, "r²SCAN+rVV10": 5.29, "PBEsol": 4.69, "HSE06": 6.15, "DD-PBE0": 8.11}}, "definitions": "A cell's barrier is the highest top on the lowest chain of hops found that takes the guest from its lowest site to a site at least 10 Å away, and counts from the lowest site. The search, in r²SCAN, pulled the guest from the low sites in many directions, ran elastic bands between some of them, converged the saddles that mattered, and relaxed to both sides of each. The other methods were run only at the first site and r²SCAN's one or two highest tops, so they can miss their own highest. It's that atom's own barrier, with no field and no other defect. The charge is the whole cell's, and the barrier has no correction for its images. The film's strain energy is that of its atoms as they stand, with the guest taken away, over the untouched film. Its lasting change compares the last site with the first, each emptied and relaxed. Two of the film's atoms count as bonded up to 0.33 Å over their covalent radii's sum, unless both are Si, Ge, B or P and they share two or more N, O or C neighbours. A bond is listed as broken or made only if their distance also changes by over 0.5 Å, and a metal's contacts with metals, Si or Ge aren't listed.", "this_charge's_mean_energy_over_the_stablest_at_mid-gap_eV": {"r²SCAN": 0.0, "HSE06": 0.0}, "mean_barrier_eV": {"r²SCAN": 2.97, "r²SCAN+rVV10": 2.97, "PBEsol": 2.9, "HSE06": 2.98, "DD-PBE0": 3.11}, "methods_spread_percent_of_r²SCAN's": 7, "methods_agree_on_the_cells'_order": true, "rates": {"about": "log₁₀ of the rate a second of such a move, from each method's mean barrier, with an assumed prefactor of 10¹³ a second, no field, and the film and the charge unchanged. An error of 0.2 eV is 1.5 powers of ten at 400 °C.", "100 °C": {"r²SCAN": -27.1, "r²SCAN+rVV10": -27.1, "PBEsol": -26.2, "HSE06": -27.2, "DD-PBE0": -29.0, "r²SCAN's_slowest_and_fastest_cells": [-30.6, -22.4]}, "400 °C": {"r²SCAN": -9.2, "r²SCAN+rVV10": -9.2, "PBEsol": -8.7, "HSE06": -9.3, "DD-PBE0": -10.3, "r²SCAN's_slowest_and_fastest_cells": [-11.2, -6.6]}}, "by_cell": {"cell 1": {"search": "11 paths that a learned potential proposed, 605 pulls (57 of them drawing together atoms of the film that had lost a bond) and 17 bands met 170 sites and 66 converged saddles, in 19,077 force calls, of which the last 7,546 gained little or nothing.", "barrier_eV": {"r²SCAN": 3.06, "r²SCAN+rVV10": 3.08, "PBEsol": 2.96, "HSE06": 3.02, "DD-PBE0": 3.22}, "r²SCAN": {"lowest_site": {"film's_bonds_changed": {"broken": {"Si–O": 1}}, "neighbours_Å": "O 1.96, O 2.51, Si 2.52", "guest's_Bader_charge_e": 0.99, "cell's_moment_μB": 4.0, "guest's_Hirshfeld_moment_μB": 3.54, "highest_filled_level": {"over_the_film's_valence_edge_eV": 2.3, "share_on_the_guest": 0.76}, "lowest_empty_level": {"over_the_film's_valence_edge_eV": 4.73, "share_on_the_guest": 0.66}, "film's_strain_energy_eV": 4.04, "atoms_within_3.6_Å_of_the_guest_xyz": "O -1.43 -0.98 0.91; O -1.91 0.69 -1.48; Si 1.23 -0.33 2.18; O -0.95 2.78 -0.23; Si -2.35 2.11 -0.73; O 1.09 2.13 -2.22; Si -2.29 -1.00 2.24; O 2.79 1.86 -0.26; O 2.20 -1.67 2.17; O 0.24 -0.41 3.52; O -3.14 1.61 0.58"}, "highest_top": {"distance_from_the_lowest_site_Å": 6.4, "film's_bonds_changed_since_then": {"made": {"Si–O": 1}}, "neighbours_Å": "Si 2.40, O 2.51, O 2.54", "guest's_Bader_charge_e": 0.49, "cell's_moment_μB": 4.0, "guest's_Hirshfeld_moment_μB": 3.8, "highest_filled_level": {"over_the_film's_valence_edge_eV": 3.04, "share_on_the_guest": 0.45}, "lowest_empty_level": {"over_the_film's_valence_edge_eV": 3.85, "share_on_the_guest": 0.61}, "film's_strain_energy_eV": 1.44, "atoms_within_3.6_Å_of_the_guest_xyz": "Si 1.13 -1.85 -1.01; O 1.68 -0.45 -1.81; O -0.14 -2.54 0.02; O -0.97 0.44 -2.87; O -2.09 2.12 -0.94; Si -2.29 1.15 -2.20; O 2.59 -2.39 -0.46"}, "hops": [{"top_eV": 2.13, "neighbours_at_the_top_Å": "O 1.98, O 2.25", "next_site_eV": 0.12, "neighbours_there_Å": "O 1.93, O 2.22, Si 2.51", "guest_moves_Å": 1.1, "film's_largest_move_Å": 2.3}, {"top_eV": 2.87, "neighbours_at_the_top_Å": "O 2.26, O 2.70", "next_site_eV": 2.36, "neighbours_there_Å": "O 2.06", "guest_moves_Å": 4.8, "film's_largest_move_Å": 1.5, "lesser_sites_passed": 1}, {"top_eV": 3.06, "neighbours_at_the_top_Å": "Si 2.40, O 2.51, O 2.54", "next_site_eV": 1.85, "neighbours_there_Å": "O 1.91, Si 2.49", "guest_moves_Å": 1.9, "film's_largest_move_Å": 1.1}, {"top_eV": 2.72, "neighbours_at_the_top_Å": "O 2.33", "next_site_eV": 1.86, "neighbours_there_Å": "O 2.12, O 2.40, O 2.49", "guest_moves_Å": 3.8, "film's_largest_move_Å": 1.4, "lesser_sites_passed": 3}, {"top_eV": 2.72, "neighbours_at_the_top_Å": "O 2.05, O 2.43, Si 2.51, O 2.61, O 2.67", "next_site_eV": 1.9, "neighbours_there_Å": "O 2.01, O 2.02, O 2.32, Si 2.56", "guest_moves_Å": 0.8, "film's_largest_move_Å": 1.3}, {"top_eV": 2.88, "neighbours_at_the_top_Å": "O 2.02, O 2.05, O 2.35, O 2.71, Si 2.96", "next_site_eV": 2.58, "neighbours_there_Å": "O 2.02, O 2.08, Si 2.62, O 2.70, O 2.71", "guest_moves_Å": 1.6, "film's_largest_move_Å": 0.9, "lesser_sites_passed": 2}], "film's_bonds_changed_at_the_end": {"broken": {"Si–C": 1, "Si–O": 2}, "made": {"Si–C": 1, "Si–O": 1}}, "lasting_change_in_the_film_eV": 0.0}}, "cell 2": {"search": "13 paths that a learned potential proposed, 256 pulls (26 of them drawing together atoms of the film that had lost a bond) and 26 bands met 100 sites and 36 converged saddles, in 12,473 force calls, of which the last 4,259 gained little or nothing.", "barrier_eV": {"r²SCAN": 2.62, "r²SCAN+rVV10": 2.61, "PBEsol": 2.52, "HSE06": 2.59, "DD-PBE0": 2.69}, "r²SCAN": {"lowest_site": {"film's_bonds_changed": {"broken": {"Si–O": 1}}, "neighbours_Å": "O 1.98, Si 2.52, O 2.56, O 2.75", "guest's_Bader_charge_e": 1.02, "cell's_moment_μB": 4.0, "guest's_Hirshfeld_moment_μB": 3.52, "highest_filled_level": {"over_the_film's_valence_edge_eV": 2.27, "share_on_the_guest": 0.69}, "lowest_empty_level": {"over_the_film's_valence_edge_eV": 4.42, "share_on_the_guest": 0.6}, "film's_strain_energy_eV": 4.83, "atoms_within_3.6_Å_of_the_guest_xyz": "O 0.57 1.69 0.85; Si 0.78 0.64 -2.31; O -1.33 -2.08 -0.66; O -1.85 -1.05 1.74; O -1.97 2.06 0.59; Si -0.51 2.82 0.54; C -0.19 -0.79 -3.09; Si -2.25 -2.27 0.72; Si -0.96 -2.28 -2.31"}, "highest_top": {"distance_from_the_lowest_site_Å": 2.5, "film's_bonds_changed_since_then": {"made": {"Si–O": 1}}, "neighbours_Å": "O 2.05", "guest's_Bader_charge_e": 0.44, "cell's_moment_μB": 4.0, "guest's_Hirshfeld_moment_μB": 3.92, "highest_filled_level": {"over_the_film's_valence_edge_eV": 3.87, "share_on_the_guest": 0.47}, "lowest_empty_level": {"over_the_film's_valence_edge_eV": 4.55, "share_on_the_guest": 0.63}, "film's_strain_energy_eV": 0.7, "atoms_within_3.6_Å_of_the_guest_xyz": "O -0.09 -0.21 2.03; O -2.94 -0.62 -0.37; Si -1.16 -1.59 2.35; Si 1.03 0.87 2.75; O -0.47 1.84 -2.91; O 2.55 0.37 2.42; O -2.65 -0.93 2.25"}, "hops": [{"top_eV": 2.2, "neighbours_at_the_top_Å": "O 2.02", "next_site_eV": 0.41, "neighbours_there_Å": "O 1.95, Si 2.49", "guest_moves_Å": 1.6, "film's_largest_move_Å": 2.0, "lesser_sites_passed": 1}, {"top_eV": 1.89, "neighbours_at_the_top_Å": "O 2.30, Si 2.48, O 2.75, O 2.77", "next_site_eV": 0.91, "neighbours_there_Å": "O 1.99, Si 2.46, O 2.61", "guest_moves_Å": 1.7, "film's_largest_move_Å": 1.0, "lesser_sites_passed": 1}, {"top_eV": 1.96, "neighbours_at_the_top_Å": "O 2.31, O 2.41", "next_site_eV": 0.64, "neighbours_there_Å": "O 1.95, Si 2.50", "guest_moves_Å": 1.8, "film's_largest_move_Å": 1.3}, {"top_eV": 2.62, "neighbours_at_the_top_Å": "O 2.05", "next_site_eV": 0.39, "neighbours_there_Å": "O 2.00, Si 2.48, O 2.54", "guest_moves_Å": 2.0, "film's_largest_move_Å": 1.8}, {"top_eV": 2.33, "top_is": "the highest point of a pull or a band, as no saddle converged", "neighbours_at_the_top_Å": "O 2.17, Si 2.47, O 2.64, O 2.72", "next_site_eV": 1.14, "neighbours_there_Å": "O 1.97, O 2.36, Si 2.44", "guest_moves_Å": 4.1, "film's_largest_move_Å": 1.1, "lesser_sites_passed": 2}, {"top_eV": 2.41, "neighbours_at_the_top_Å": "O 2.10, O 2.15", "next_site_eV": 0.55, "neighbours_there_Å": "O 2.02, O 2.34, Si 2.53, O 2.70", "guest_moves_Å": 4.0, "film's_largest_move_Å": 1.1, "lesser_sites_passed": 1}], "film's_bonds_changed_at_the_end": {"broken": {"Si–O": 1}, "made": {"Si–O": 1}}, "lasting_change_in_the_film_eV": 0.0}}, "cell 3": {"search": "15 paths that a learned potential proposed, 910 pulls (96 of them drawing together atoms of the film that had lost a bond) and 30 bands met 162 sites and 70 converged saddles, in 25,332 force calls, of which the last 7,469 gained little or nothing.", "barrier_eV": {"r²SCAN": 3.23, "r²SCAN+rVV10": 3.23, "PBEsol": 3.2, "HSE06": 3.34, "DD-PBE0": 3.41}, "r²SCAN": {"lowest_site": {"film's_bonds_changed": {"broken": {"Si–C": 2}}, "neighbours_Å": "O 2.18, C 2.22, O 2.23, C 2.25", "guest's_Bader_charge_e": 1.22, "cell's_moment_μB": 4.0, "guest's_Hirshfeld_moment_μB": 3.32, "highest_filled_level": {"over_the_film's_valence_edge_eV": 2.4, "share_on_the_guest": 0.67}, "lowest_empty_level": {"over_the_film's_valence_edge_eV": 4.45, "share_on_the_guest": 0.03}, "film's_strain_energy_eV": 3.48, "atoms_within_3.6_Å_of_the_guest_xyz": "O -0.68 -2.03 0.42; C 0.23 2.19 0.28; O 1.77 -0.67 1.17; C -2.22 0.01 -0.33; Si -2.34 -1.69 0.26; Si -0.21 2.05 2.06; O 0.63 0.87 2.86; Si -2.19 0.53 -2.08; O -1.24 1.89 -2.18; Si -1.05 2.86 -0.85; Si 2.26 -2.15 0.60; O 1.86 -2.39 -0.95; O -1.77 1.54 2.16; Si -2.80 1.30 0.88; Si 1.96 -0.05 2.78; Si 1.87 2.93 0.16; O -1.55 -0.67 -3.08"}, "highest_top": {"distance_from_the_lowest_site_Å": 7.7, "film's_bonds_changed_since_then": {"made": {"Si–C": 2}}, "neighbours_Å": "O 2.12, O 2.28", "guest's_Bader_charge_e": 0.76, "cell's_moment_μB": 4.0, "guest's_Hirshfeld_moment_μB": 4.18, "film's_strain_energy_eV": 1.3, "atoms_within_3.6_Å_of_the_guest_xyz": "O 1.09 0.72 1.67; O -1.39 -1.42 -1.13; O -1.50 1.41 2.04; O 0.90 -2.54 -1.07; Si 2.26 -0.51 1.79; Si -0.67 -2.90 -0.93; Si -0.06 1.47 2.90; O -3.32 0.06 -0.39; O 2.02 -2.12 1.69; O -0.05 -0.49 -3.38; Si -2.92 -0.95 -1.57"}, "hops": [{"top_eV": 1.82, "neighbours_at_the_top_Å": "C 2.23, C 2.25, O 2.27, Si 2.88", "next_site_eV": 1.02, "neighbours_there_Å": "C 2.21, C 2.28, O 2.36, Si 2.40", "guest_moves_Å": 0.3, "film's_largest_move_Å": 1.3}, {"top_eV": 2.76, "neighbours_at_the_top_Å": "O 2.13, O 2.31, Si 2.81", "next_site_eV": 1.47, "neighbours_there_Å": "O 1.96, Si 2.48", "guest_moves_Å": 3.9, "film's_largest_move_Å": 2.4, "lesser_sites_passed": 3}, {"top_eV": 2.79, "neighbours_at_the_top_Å": "O 2.29, Si 2.45, O 2.69", "next_site_eV": 1.23, "neighbours_there_Å": "O 1.93, Si 2.48", "guest_moves_Å": 2.1, "film's_largest_move_Å": 0.9}, {"top_eV": 3.23, "neighbours_at_the_top_Å": "O 2.12, O 2.28", "next_site_eV": 1.07, "neighbours_there_Å": "O 1.99, Si 2.49, O 2.72", "guest_moves_Å": 1.9, "film's_largest_move_Å": 2.0, "lesser_sites_passed": 2}, {"top_eV": 3.16, "neighbours_at_the_top_Å": "O 2.23, Si 2.70, O 2.75", "next_site_eV": 1.14, "neighbours_there_Å": "O 1.98, O 2.32, Si 2.48, O 2.62", "guest_moves_Å": 4.0, "film's_largest_move_Å": 1.5}], "film's_bonds_changed_at_the_end": {"broken": {"Si–O": 1}, "made": {"Si–C": 2}}, "lasting_change_in_the_film_eV": -2.81}}}, "doubts": ["Some of these results are doubtful; see the notes after them."], "notes_on_the_results": {"doubts": ["At the highest top in cell 3, in r²SCAN, r²SCAN+rVV10, HSE06 and DD-PBE0, an electron lies in the film, away from the guest."]}, "run_times": ["further relaxations at one charge, in r²SCAN at the searches' cutoff, in our DFT code, 3 runs (117 atoms): 130 to 188 s each on one H200.", "a stretch of the search for hops, in r²SCAN at the searches' cutoff, in our DFT code, 6 runs (117 atoms): 592 to 2,844 s each on one H200.", "searches for saddles and their ends with a learned potential, and not DFT, 6 runs (117 atoms): 352 to 658 s each on one shared H100.", "saddles from proposed paths, in r²SCAN at the searches' cutoff, in our DFT code, 3 runs (117 atoms): 451 to 861 s each on one H200.", "bands that could complete a lower chain, in r²SCAN at the searches' cutoff, in our DFT code, 4 runs (117 atoms): 109 to 207 s each on one H100.", "single points in r²SCAN, with the search for lower states, in our DFT code, 10 runs (116 to 117 atoms): 114 to 772 s each on 8 vCPUs (AMD EPYC, AMD EPYC 9755, Intel Xeon, Intel Xeon 6975P-C).", "single points in r²SCAN, then r²SCAN+rVV10, then PBEsol, with the search for lower states, in our DFT code, 8 runs (117 atoms): 225 to 424 s each on 8 vCPUs (AMD EPYC, AMD EPYC 9755).", "single points in HSE06, then DD-PBE0, with the search for lower states, in our DFT code, 6 runs (117 atoms): 26 to 46 s each on one H200.", "relaxations of the film with the guest taken out, in r²SCAN at the searches' cutoff, in our DFT code, 3 runs (116 atoms): 144 to 239 s each on 4 vCPUs (AMD EPYC, AMD EPYC 9755).", "a stretch of the search for hops, in r²SCAN at the searches' cutoff, in our DFT code (117 atoms): 2,024 s on one H100.", "single points in HSE06, then DD-PBE0, with the search for lower states, in our DFT code, 2 runs (117 atoms): 34 to 52 s each on one H100."]}